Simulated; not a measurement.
{"formula": "La2O3", "space_group": "Ia-3", "property": "surface energy and band edges", "of": {"face": "(1 1 0)", "terminations": ["LaO2, with O at 0.16 Å beneath it as cut", "La4O6, with LaO2 at 1.76 Å beneath it as cut"]}, "method": {"name": "r²SCAN on a slab, with HSE06 for the band edges that are marked so", "program": "dft", "known_error": "In our tests on ten faces, ionisation energies were on average 0.4 eV off in HSE06 and 0.8 in r²SCAN, and up to 1.1 and 1.7 too low (MgO), and seven faces' affinities 0.3 and 0.4 eV off on average, and up to 0.9 and 1.2; the surface energy is untested."}, "notes": ["The band edges are the crystal's own, and leave out the face's states in the gap, which either side may hold.", "The cut breaks 13.1 La–O (2.42 to 2.50 Å) bonds per nm², for the two new faces together.", "The slab's two sides differ, so its energy and stress are their means, and any pair of numbers is in the order of the terminations.", "The slab is bare and stoichiometric. A learned potential (PET-OMat) chose its cut and starting positions, from which r²SCAN relaxed it, with its middle held. A reconstruction may have been missed.", "The remaining notes are on the crystal's structure and ground state.", "The gap in r²SCAN is typically 20 to 30% too narrow, by our tests."], "caution": "Some of these results are doubtful; see the notes after them.", "structure": {"cell": {"a": 11.38}, "sites": [["La", "8a", 0, 0, 0], ["La", "24d", 0.2789, 0, 0.25], ["O", "48e", 0.102, 0.1392, 0.6285]], "relaxed_in": "r²SCAN", "starting_structure": "a calculated one from the Materials Project", "slab": {"atoms": 120, "thickness_A": 24.1, "surface_cell": {"a": 9.86, "b": 9.86, "gamma": 109.5}}}, "values": {"mean_surface_energy_J_per_m2": 0.92, "ionisation_energy_eV": [4.48, 4.38], "electron_affinity_eV": [0.6, 0.51], "ionisation_energy_hse06_eV": [5.12, 5.02], "electron_affinity_hse06_eV": [0.19, 0.1], "filled_surface_states_above_valence_top_eV": 0.28, "empty_surface_states_below_conduction_bottom_eV": 0.4, "mean_tensile_surface_stress_averaged_over_directions_N_per_m": 0.2, "outer_atoms_move_out_from_slab_middle_A": [{"O": -0.13, "La": -0.17}, {"La": -0.13, "O": {"least": -0.34, "greatest": -0.07}}]}, "measured": ["Measured on La2O3 (P-3m1): electron affinity 1.9 eV."], "ground_state": {"method": "r²SCAN", "program": "dft", "energy_above_hull_meV_per_atom": 0, "magnetic_order": "none"}, "notes_on_the_results": {"notes": ["The lowest of the face's empty states lies only 0.90 eV under the lower of the two vacuum levels. If it's on that side, it may reach well outside the face."]}, "run_times": {"this_property": ["The learned potential PET-OMat, first guess at the structure, which DFT may not use (40 atoms): 7 s on 4 vCPUs (Intel Xeon).", "The learned potential PET-OMat, screening and relaxations of candidate slabs, 7 runs: from 10 s (at most 128 atoms) to 4.6 min (at most 128 atoms, 5 faces) on 16 vCPUs, summing to 14 min.", "r²SCAN relaxation in a fixed cell, 5 runs (cell with vacuum): from 5.4 min (80 atoms, 4 k-points, 4 steps) to 54 min (200 atoms, 2 k-points, 6 steps) on 16 vCPUs (AMD EPYC), summing to 1.7 h.", "r²SCAN relaxation in a fixed cell, 3 runs (2 k-points, cell with vacuum): from 64 min (200 atoms, 15 steps) to 66 min (280 atoms, 7 steps) on 32 vCPUs (AMD EPYC), summing to 3.3 h.", "r²SCAN single point, 10 runs: from 64 s (80 atoms, 4 k-points, cell with vacuum) to 25 min (200 atoms, 2 k-points, cell with vacuum) on 16 vCPUs (AMD EPYC), summing to 94 min.", "r²SCAN single point, 4 runs (40 atoms): from 22 s (3×3×3 k-mesh) to 54 s (24 k-points) on 4 vCPUs (AMD EPYC), summing to 2.5 min.", "r²SCAN single point, 4 runs (cell with vacuum): from 10 min (280 atoms, 2 k-points) to 2.2 h (240 atoms, 18 k-points) on 32 vCPUs (AMD EPYC), summing to 3.0 h.", "r²SCAN single point with band energies, 3 runs (cell with vacuum): from 14 min (240 atoms, 4 k-points, bands at 6 k-points) to 46 min (280 atoms, 2 k-points, bands at 9 k-points) on 32 vCPUs, summing to 98 min.", "r²SCAN single point with band energies, 2 runs (40 atoms, bands at 1 k-point): 22 s (2×2×2 k-mesh) and 28 s (3×3×3 k-mesh) on 4 vCPUs (AMD EPYC).", "r²SCAN single point with band energies (120 atoms, 9 k-points, bands at 14 k-points, cell with vacuum): 24 min on 16 vCPUs (AMD EPYC).", "HSE06 single point with band energies (40 atoms, 2×2×2 k-mesh, bands at 1 k-point): 2.0 min on 16 vCPUs (AMD EPYC).", "HSE06 single point, 2 runs (cell with vacuum): 50 min (80 atoms, 4 k-points) and 52 min (160 atoms, 1 k-point) on 32 vCPUs.", "HSE06 single point, out of memory, 2 runs (200 atoms, 2 k-points, cell with vacuum): 20 s to 1.7 min each on 16 vCPUs (AMD EPYC).", "Together these used 371 vCPU-hours.", "These runs were for 5 cuts of its faces together."]}}